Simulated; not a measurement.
{"formula": "Rb2UCl5", "space_group": "Pnma", "property": "electric field gradients and quadrupole couplings", "method": {"name": "r²SCAN+U (U = 1 eV on uranium)", "program": "dft", "known_error": "In our tests on 74 crystals, none a known magnet or with a U, 83 quadrupole couplings lay typically 10% from the measured ones, but small ones can be far off, and in four salts with nearly degenerate d orbitals Fe's Mössbauer splittings were mostly 1.6 to 3 times too large."}, "notes": ["The gradients are for atoms at rest. Vzz is the tensor's principal value of largest size. A coupling is the size of eQVzz/h, for the isotope's tabulated quadrupole moment Q (Stone, IAEA, INDC(NDS)-0833, 2021). A site's number counts its element's sites in the structure's order.", "Spin–orbit coupling is left out, which can move the gradients at and beside U. In our tests it moved some heavy elements' by next to nothing, and Bi's in Bi₂Se₃ by over half.", "The gradients are those of the magnetic state, whose order, uneven filling of the orbitals or slight distortion can give a site a gradient or an asymmetry that the structure's symmetry forbids. Where it makes a site's atoms differ, the largest is given. An NQR line leaves out the hyperfine field of that order, which would split it.", "The remaining notes are on the crystal's structure and ground state.", "The ground state's moments on uranium are the spins alone, without the orbital moments that spin–orbit coupling brings. The real moments on uranium, and their order, may be quite different, or they may vanish.", "In our tests on UO₂, CeO₂ and CeF₃, the gap in r²SCAN+U was about 1 to 3 eV too narrow (against the measured gaps in Chen and Kaltsoyannis, J. Phys. Chem. C 126, 11426, 2022; Lukens et al., Chemical Science, 2023; and Itoh et al., Journal of Luminescence, 2009).", "With spin–orbit coupling a gap in r²SCAN+U is usually too narrow, so it needn't be nearer the real one than the gap without.", "r²SCAN+U can choose the wrong magnetic order, or give one to a crystal that really has none."], "caution": "Some of these results are doubtful; see the notes after them.", "structure": {"cell": {"a": 13.232, "b": 9.002, "c": 8.231}, "sites": [["Rb", "8d", 0.1711, 0.0058, 0.0532], ["U", "4c", 0.0039, 0.25, 0.5714], ["Cl", "4c", 0.0089, 0.25, 0.9142], ["Cl", "4c", 0.1781, 0.25, 0.3779], ["Cl", "4c", 0.2991, 0.25, 0.8399], ["Cl", "8d", 0.0763, 0.5419, 0.6614]], "relaxed_in": "r²SCAN+U (U = 1 eV on uranium)", "starting_structure": "a calculated one from the Materials Project"}, "values": {"sites": {"Rb": {"Vzz_1e21_V_per_m2": 1.92, "asymmetry": 0.96, "isotope": "87Rb", "quadrupole_coupling_size_MHz": 6.19, "highest_NQR_line_MHz": 3.54}, "U": {"Vzz_1e21_V_per_m2": null}, "Cl1": {"Vzz_1e21_V_per_m2": 3.71, "asymmetry": 0.04, "Vzz_axis": "along c (towards a neighbouring U)", "isotope": "35Cl", "quadrupole_coupling_size_MHz": 7.33, "highest_NQR_line_MHz": 3.67}, "Cl2": {"Vzz_1e21_V_per_m2": 2.63, "asymmetry": 0.01, "Vzz_axis": "towards a neighbouring U", "isotope": "35Cl", "quadrupole_coupling_size_MHz": 5.19, "highest_NQR_line_MHz": 2.59}, "Cl3": {"Vzz_1e21_V_per_m2": 3.18, "asymmetry": 0.92, "Vzz_axis": "towards a neighbouring U", "isotope": "35Cl", "quadrupole_coupling_size_MHz": 6.28, "highest_NQR_line_MHz": 3.55}, "Cl4": {"Vzz_1e21_V_per_m2": -3.31, "asymmetry": 0.99, "isotope": "35Cl", "quadrupole_coupling_size_MHz": 6.55, "highest_NQR_line_MHz": 3.77}}}, "ground_state": {"method": "r²SCAN+U", "program": "dft", "energy_above_hull_meV_per_atom": 0, "magnetic_order": "ferromagnetic", "kind_of_order_is_decided_in_this_method": false}, "notes_on_the_results": {"notes": ["In 10²¹ V/m², Vzz comes out as −13.7 (asymmetry 0.04) at U. That isn't given as a value, since the f shell may be partly filled, and this calculation can't be relied on for which of its orbitals are filled.", "By Löwdin's projections, Cl1's p orbital along the axis of Vzz holds 1.81 electrons, and the two across it 1.91 each on average; Cl3's p orbital along the axis of Vzz holds 1.81 electrons, and the two across it 1.90 each on average; Cl4's p orbital along the axis of Vzz holds 1.88 electrons, and the two across it 1.81 each on average. These counts move charge from anions to cations, so they compare only between sites with like neighbours, and to about 0.03 electron. In our tests an imbalance of under 0.2 electron followed the gradient poorly.", "Where the asymmetry is near 1, Vzz's sign and axis say little.", "The remaining notes are on the crystal's structure and ground state.", "The magnetic order is undecided, since the lowest states are too close to rank with confidence.", "The electrons with a U may settle in several states, and this is the lowest that a search found in this cell.", "The ground state's band edges weren't searched for again with spin–orbit coupling, so its gap with that may be too wide."]}, "run_times": {"this_property": ["r²SCAN+U single point with electric field gradients (32 atoms, 36 k-points, spin-polarised): 2.0 min on 16 vCPUs (Intel Xeon).", "r²SCAN+U single point (32 atoms, 36 k-points, spin-polarised): 2.0 min on 16 vCPUs (AMD EPYC).", "Together these used 65 vCPU-minutes."]}}